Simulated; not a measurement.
{"film": "organosilicate glass (SiCOH) with one methyl group to three Si", "guest": "Ir", "method": "Plane-wave PAW DFT in our DFT code, at Γ, in fixed periodic cells with one added atom of the guest. Many starts were proposed by a learned potential, and r²SCAN found every structure here, with a cutoff of 330 eV, coarse grids and a held total spin. Energies are single points at those structures, with a free spin and the program's search for lower electronic states, in r²SCAN, r²SCAN+rVV10 and PBEsol at 570 eV, and in HSE06 and DD-PBE0 at 510 eV. (The cutoffs are smooth, and the program's warnings quote their upper ends, 10% higher.) Another method may prefer another site, spin or path than r²SCAN's. DD-PBE0 is PBE0 with 1/ε∞ of exact exchange, here 0.48. A full shell with a wide gap was tested for a magnetic state only in r²SCAN. There is no spin–orbit coupling, and no thermal or zero-point term. A cell's highest filled and lowest empty Kohn–Sham levels are given where they lie at the guest, shifted for its images, which can put them outside the gap.", "cells": "The film is modelled by 5 periodic cells, with no surface, which were chosen from 12 for a low energy and a wide gap. Each was built from chosen groups, with no dangling bond, by Wooten, Winer and Weaire's bond switching on our own rough springs, at a chosen 1.72 g/cm³, so its chemistry is assumed, and a deposited film has more defects. The learned potential PET-MAD-S 1.6 then relaxed each, with or without a brief anneal, and kept whichever of 60 or more local disturbances lowered it, and r²SCAN+rVV10 relaxed it to zero stress. This record uses 3 of them.", "check_against_measurements": "We found no measured energy of solution or charge level to check these against. Ten ions' bonds in silica, two silicate glasses and As₂Se₃ were a mean of 3.7% from those in X-ray absorption, and mostly too long, which missed our mark of 3%. The measured ions have compensating charges nearby, which these lack, and six are in a glass of another composition.", "known_errors": "Cells scatter by a median 0.14 eV, and in 10 trials another seed's first search moved the stablest energy by a mean of 0.15 eV (each about 6% of a typical one), and at worst by 0.65 eV. In cells four times as large, 9 energies at charge +1 moved by a mean of 0.02 eV (about 1%), 16 at +2 by 0.10 eV (2%), and 10 at higher charges by 0.25 eV (5%), and at worst by 0.53 eV. About a tenth of charged sites have a potential that is centred away from the guest, and can be further off. VASP's r²SCAN, at the same structures, differed from 21 energies of solution by a mean of 0.04 eV (1.5%). A search twice as hard found a site over 0.1 eV lower for 16 of 81 charges, and ended that much higher for 3. Real films have rarer and deeper sites, and other defects, than a few small cells do, and their density may differ.", "film_alone": {"atoms_in_a_cell": {"Si": 30, "C": 10, "O": 55, "H": 30}, "density_g_per_cm3": 1.79, "r²SCAN_permittivity_at_Γ_as_a_median_of_three_cells": {"static": 3.27, "optical": 2.07}, "gap_at_Γ_eV": {"r²SCAN": 6.36, "r²SCAN+rVV10": 6.22, "PBEsol": 5.68, "HSE06": 7.25, "DD-PBE0": 10.12}}, "definitions": "An energy of solution is that of moving one atom from its own crystal (fcc Ir, relaxed in each semilocal method on a dense mesh), or from the vacuum, to the lowest site found in a cell. Any electrons go to or from the middle of that method's gap. A real contact sets another Fermi level, and each eV higher adds the charge × 1 eV, so a negative energy needn't mean that the metal dissolves. A charge is the whole cell's, and needn't be the guest's oxidation state. Its images are corrected by Kumagai and Oba's scheme. Charges from −1 to +2 were tried. A learned potential relaxed over 100 starts in a cell, in its voids and its bonds, and at each charge r²SCAN relaxed the lowest few and some others. The guest replaces no atom, so a slow reaction with the film could end lower. A charge has values only if r²SCAN leaves no loose electron, hole or spin in the film in at least half of the cells, though the film's own bonds may take up or give a pair of electrons. A level under 0 or over the gap lies in a band. Two of the film's atoms count as bonded up to 0.33 Å over their covalent radii's sum, unless both are Si, Ge, B or P and they share two or more N, O or C neighbours. A bond is listed as broken or made only if their distance also changes by over 0.5 Å, and a metal's contacts with metals, Si or Ge aren't listed.", "stablest_charge_at_mid-gap": {"r²SCAN": "0", "r²SCAN+rVV10": "0", "PBEsol": "0", "HSE06": "0", "DD-PBE0": "0"}, "its_mean_energy_of_solution_eV": {"from_its_crystal": {"r²SCAN": 3.9, "r²SCAN+rVV10": 4.04, "PBEsol": 4.26}, "from_the_free_atom": {"r²SCAN": -3.21, "r²SCAN+rVV10": -3.53, "PBEsol": -4.11, "HSE06": -2.65, "DD-PBE0": -2.02}}, "references'_moments_μB": {"the_free_atom": 3.0}, "mean_charge_levels_over_the_valence_edge_eV": {"r²SCAN": {"+2/+1": -0.29, "+1/0": 2.52, "0/−1": 4.01}, "r²SCAN+rVV10": {"+2/+1": -0.26, "+1/0": 2.59, "0/−1": 3.99}, "PBEsol": {"+2/+1": -0.68, "+1/0": 2.41, "0/−1": 3.46}, "HSE06": {"+2/+1": 0.64, "+1/0": 3.11, "0/−1": 4.71}, "DD-PBE0": {"+2/+1": 2.76, "+1/0": 4.79, "0/−1": 6.55}}, "methods_agree_on": {"the_stablest_charge": true, "the_sign_from_its_crystal": true, "the_sign_from_the_free_atom": true}, "by_charge": {"−1": {"mean_from_its_crystal_eV": {"r²SCAN": 4.72, "r²SCAN+rVV10": 4.93, "PBEsol": 4.88}, "mean_from_the_free_atom_eV": {"r²SCAN": -2.38, "r²SCAN+rVV10": -2.65, "PBEsol": -3.49, "HSE06": -1.56, "DD-PBE0": -0.53}, "r²SCAN_lowest_sites": {"cell 1": {"from_its_crystal_eV": 4.59, "charge_correction_in_that_eV": 0.52, "film's_bonds_changed": {"broken": {"Si–C": 1, "C–H": 1}}, "neighbours_Å": "H 1.53, C 2.10, Si 2.17, C 2.18", "guest's_Bader_charge_e": -0.47, "cell's_moment_μB": 0, "highest_filled_level": {"over_the_film's_valence_edge_eV": 4.44, "share_on_the_guest": 0.68}, "atoms_within_3.6_Å_of_the_guest_xyz": "H 1.20 -0.36 -0.88; C -1.06 -1.79 0.33; Si -0.97 0.17 -1.93; C 0.99 1.94 0.13; H -1.84 -1.57 1.08; H -0.40 -2.54 0.78; H 0.47 2.65 -0.52; H -1.57 -2.30 -0.50; H 2.05 1.98 -0.16; O -0.65 1.84 2.43; Si 0.78 2.43 1.85; O -0.47 1.49 -2.84; O -2.63 0.35 -1.90; H 3.18 -0.63 0.53; O -0.78 -1.07 -3.02"}, "cell 2": {"from_its_crystal_eV": 4.97, "charge_correction_in_that_eV": 0.51, "film's_bonds_changed": {"broken": {"Si–C": 1, "C–H": 1}}, "neighbours_Å": "H 1.55, C 2.08, C 2.15, Si 2.19", "guest's_Bader_charge_e": -0.52, "cell's_moment_μB": 0, "highest_filled_level": {"over_the_film's_valence_edge_eV": 4.76, "share_on_the_guest": 0.61}, "atoms_within_3.6_Å_of_the_guest_xyz": "H 0.25 -0.51 -1.44; C -1.74 0.30 -1.10; C 0.99 -0.03 1.91; Si 1.10 1.79 -0.60; H 0.29 0.62 2.47; H -2.32 1.07 -0.57; H -2.32 -0.64 -1.07; H -1.69 0.60 -2.14; H 1.07 -0.99 2.43; O 2.30 2.07 0.53; Si 2.52 0.89 1.66; O 0.19 3.18 -0.61; O 1.88 1.85 -2.06"}, "cell 3": {"from_its_crystal_eV": 4.61, "charge_correction_in_that_eV": 0.49, "film's_bonds_changed": {"broken": {"Si–C": 1, "C–H": 1}}, "neighbours_Å": "H 1.62, C 2.02, C 2.17, Si 2.21", "guest's_Bader_charge_e": -0.47, "cell's_moment_μB": 0, "highest_filled_level": {"over_the_film's_valence_edge_eV": 4.29, "share_on_the_guest": 0.71}, "lowest_empty_level": {"over_the_film's_valence_edge_eV": 6.94, "share_on_the_guest": 0.33}, "atoms_within_3.6_Å_of_the_guest_xyz": "H -1.30 -0.41 -0.88; C 1.14 -0.41 -1.61; C 1.65 0.03 1.42; Si -1.06 1.65 -1.02; H 1.32 -1.50 -1.54; H 2.10 0.11 -1.55; H 0.68 -0.21 -2.58; H 2.45 0.58 0.92; H 1.34 0.64 2.28; H -1.04 1.18 2.40; H -0.71 -3.01 0.30; O -0.22 3.09 -0.86; O -2.57 2.02 -0.39; Si 2.30 -1.53 2.06; O -1.39 1.68 -2.68"}}}, "0": {"mean_from_its_crystal_eV": {"r²SCAN": 3.9, "r²SCAN+rVV10": 4.04, "PBEsol": 4.26}, "mean_from_the_free_atom_eV": {"r²SCAN": -3.21, "r²SCAN+rVV10": -3.53, "PBEsol": -4.11, "HSE06": -2.65, "DD-PBE0": -2.02}, "r²SCAN_lowest_sites": {"cell 1": {"from_its_crystal_eV": 3.8, "film's_bonds_changed": {"broken": {"Si–C": 1, "C–H": 1}}, "neighbours_Å": "H 1.56, C 2.03, C 2.10, Si 2.24", "guest's_Bader_charge_e": -0.2, "cell's_moment_μB": 1.0, "guest's_Hirshfeld_moment_μB": 0.58, "highest_filled_level": {"over_the_film's_valence_edge_eV": 2.32, "share_on_the_guest": 0.36}, "lowest_empty_level": {"over_the_film's_valence_edge_eV": 3.49, "share_on_the_guest": 0.44}, "atoms_within_3.6_Å_of_the_guest_xyz": "H 0.71 -1.13 -0.81; C -1.35 -1.29 0.80; C 0.51 2.02 0.26; Si -1.21 0.25 -1.86; H 1.54 1.98 -0.11; H -2.11 -0.66 1.28; H -0.85 -1.88 1.57; H -1.84 -1.94 0.08; H -0.05 2.71 -0.38; H 2.93 -0.63 0.66; O -0.75 1.60 -2.68; O -2.81 0.40 -1.57; O -1.06 -0.99 -2.90; Si 0.43 2.52 2.02; O -0.96 1.96 2.65"}, "cell 2": {"from_its_crystal_eV": 4.08, "film's_bonds_changed": {"broken": {"Si–C": 1, "C–H": 1}}, "neighbours_Å": "H 1.54, C 2.05, C 2.08, Si 2.25", "guest's_Bader_charge_e": -0.21, "cell's_moment_μB": 1.0, "guest's_Hirshfeld_moment_μB": 0.51, "highest_filled_level": {"over_the_film's_valence_edge_eV": 2.58, "share_on_the_guest": 0.34}, "lowest_empty_level": {"over_the_film's_valence_edge_eV": 3.7, "share_on_the_guest": 0.39}, "atoms_within_3.6_Å_of_the_guest_xyz": "H 1.06 -0.95 -0.59; C -1.80 0.17 -0.97; C 0.82 0.10 1.91; Si 1.13 1.83 -0.66; H -2.32 0.96 -0.41; H 0.22 0.81 2.48; H -1.68 0.51 -2.00; H -2.38 -0.76 -0.93; H 0.81 -0.87 2.42; O 2.29 2.02 0.49; Si 2.48 0.87 1.65; O 0.12 3.11 -0.62; O 1.83 1.79 -2.12"}, "cell 3": {"from_its_crystal_eV": 3.81, "film's_bonds_changed": {"broken": {"Si–C": 1}}, "neighbours_Å": "C 2.01, Si 2.22, O 2.35", "guest's_Bader_charge_e": -0.41, "cell's_moment_μB": 1.0, "guest's_Hirshfeld_moment_μB": 0.91, "highest_filled_level": {"over_the_film's_valence_edge_eV": 2.69, "share_on_the_guest": 0.83}, "lowest_empty_level": {"over_the_film's_valence_edge_eV": 4.04, "share_on_the_guest": 0.81}, "atoms_within_3.6_Å_of_the_guest_xyz": "C -1.72 0.95 -0.40; Si -0.84 -0.66 1.95; O 2.11 -1.03 -0.02; H -1.68 1.93 0.10; H -1.76 1.12 -1.49; H -2.66 0.47 -0.10; O 0.57 -2.74 -1.20; Si 1.71 -2.62 -0.06; O -1.43 0.59 2.83; O -2.04 -1.79 1.76; O 0.19 -1.42 3.01; H 1.27 2.19 2.18; O 3.16 1.38 -0.22; Si 3.46 -0.12 0.33; H -0.36 2.84 2.08"}}}, "+1": {"mean_from_its_crystal_eV": {"r²SCAN": 4.56, "r²SCAN+rVV10": 4.56, "PBEsol": 4.7}, "mean_from_the_free_atom_eV": {"r²SCAN": -2.55, "r²SCAN+rVV10": -3.01, "PBEsol": -3.68, "HSE06": -2.14, "DD-PBE0": -1.75}, "r²SCAN_lowest_sites": {"cell 1": {"from_its_crystal_eV": 4.44, "charge_correction_in_that_eV": 0.44, "film's_bonds_changed": {"broken": {"Si–C": 1, "C–H": 1}}, "neighbours_Å": "H 1.52, C 1.82, O 2.20, Si 2.34, O 2.39", "guest's_Bader_charge_e": 0.01, "cell's_moment_μB": 0, "highest_filled_level": {"over_the_film's_valence_edge_eV": -0.22, "share_on_the_guest": 0.66}, "lowest_empty_level": {"over_the_film's_valence_edge_eV": 2.83, "share_on_the_guest": 0.38}, "atoms_within_3.6_Å_of_the_guest_xyz": "H 0.78 -0.32 -1.26; C 0.85 -1.39 0.80; O -1.93 0.28 -1.03; Si 2.14 0.90 0.31; O -1.86 0.25 1.48; H 0.51 -1.73 1.78; H 1.66 -1.98 0.36; Si -2.97 0.17 0.29; O 3.09 0.27 -0.86; O 2.06 2.52 0.18; Si -1.36 0.77 2.98; O -0.29 1.94 2.73; O -1.11 3.18 0.57; O 2.92 0.56 1.70; Si -2.19 0.24 -2.69; O -0.81 -0.10 -3.43; O 1.77 -0.33 -3.10"}, "cell 2": {"from_its_crystal_eV": 4.82, "charge_correction_in_that_eV": 0.48, "film's_bonds_changed": {"broken": {"Si–C": 1, "C–H": 1}}, "neighbours_Å": "H 1.56, C 1.82, O 2.25, Si 2.31, O 2.45", "guest's_Bader_charge_e": 0.04, "cell's_moment_μB": 0, "highest_filled_level": {"over_the_film's_valence_edge_eV": -0.65, "share_on_the_guest": 0.67}, "lowest_empty_level": {"over_the_film's_valence_edge_eV": 2.37, "share_on_the_guest": 0.32}, "atoms_within_3.6_Å_of_the_guest_xyz": "H -1.01 0.84 -0.84; C -1.46 -0.61 0.89; O 1.77 -1.21 0.69; Si -0.01 2.03 1.09; H -0.34 -1.83 -1.57; O 1.62 0.98 -1.55; H -1.87 -1.60 0.65; H -2.06 -0.05 1.61; C 0.30 -2.67 -1.26; Si 1.98 -2.23 -0.64; O 0.96 2.90 0.11; Si 1.21 2.59 -1.47; O 0.57 1.90 2.60; H -0.25 -3.29 -0.55; Si 2.91 -0.43 1.64; O -1.40 2.88 1.14; O 3.24 0.91 0.82; H -2.88 -0.54 -1.86; O 2.80 -1.35 -1.72"}, "cell 3": {"from_its_crystal_eV": 4.41, "charge_correction_in_that_eV": 0.45, "film's_bonds_changed": {"broken": {"Si–C": 1, "C–H": 1}}, "neighbours_Å": "H 1.53, C 1.82, O 2.25, Si 2.33, O 2.41, O 2.47", "guest's_Bader_charge_e": 0.07, "cell's_moment_μB": 0, "highest_filled_level": {"over_the_film's_valence_edge_eV": -0.24, "share_on_the_guest": 0.65}, "lowest_empty_level": {"over_the_film's_valence_edge_eV": 2.7, "share_on_the_guest": 0.35}, "atoms_within_3.6_Å_of_the_guest_xyz": "H 0.99 -0.58 -1.02; C 1.37 -0.12 1.19; O -1.53 -1.62 0.29; Si 1.04 1.98 -0.66; O -1.86 0.58 1.41; O -1.82 0.64 -1.55; H 1.18 0.05 2.26; H 2.40 -0.37 0.94; Si -2.74 -0.75 1.01; O 0.04 2.52 -1.84; Si -0.90 1.48 -2.64; O 1.02 3.03 0.60; Si -1.13 -3.22 0.44; O 2.54 1.95 -1.27; O 0.01 0.42 -3.44; Si -1.64 1.30 2.88"}}}, "+2": {"mean_from_its_crystal_eV": {"r²SCAN": 8.02, "r²SCAN+rVV10": 7.94, "PBEsol": 8.22}, "mean_from_the_free_atom_eV": {"r²SCAN": 0.92, "r²SCAN+rVV10": 0.36, "PBEsol": -0.16, "HSE06": 0.85, "DD-PBE0": 0.56}, "r²SCAN_lowest_sites": {"cell 1": {"from_its_crystal_eV": 7.97, "charge_correction_in_that_eV": 1.78, "film's_bonds_changed": {"broken": {"Si–C": 1, "C–H": 1}}, "neighbours_Å": "H 1.56, C 1.84, O 2.25, O 2.30, O 2.38, O 2.58", "guest's_Bader_charge_e": 0.53, "cell's_moment_μB": 1.0, "guest's_Hirshfeld_moment_μB": 0.76, "lowest_empty_level": {"over_the_film's_valence_edge_eV": -0.43, "share_on_the_guest": 0.62}, "atoms_within_3.6_Å_of_the_guest_xyz": "H 0.89 0.24 -1.26; C 0.63 -1.71 0.26; O -1.81 -0.45 1.27; O -1.88 -0.44 -1.24; O -0.74 2.25 0.20; Si 2.42 0.43 0.05; H 0.22 -2.31 1.08; O -0.09 1.05 2.35; H 1.39 -2.21 -0.34; Si -2.90 -0.73 0.05; Si -1.25 -0.03 2.78; Si -0.28 2.60 1.77; O 2.53 2.02 -0.17; O 2.94 -0.02 1.51; O 3.14 -0.50 -1.04"}, "cell 2": {"from_its_crystal_eV": 7.96, "charge_correction_in_that_eV": 1.8, "film's_bonds_changed": "none", "neighbours_Å": "O 2.09, O 2.11, O 2.17, O 2.18, O 2.39", "guest's_Bader_charge_e": 1.08, "cell's_moment_μB": 1.0, "guest's_Hirshfeld_moment_μB": 0.83, "highest_filled_level": {"over_the_film's_valence_edge_eV": -0.88, "share_on_the_guest": 0.74}, "lowest_empty_level": {"over_the_film's_valence_edge_eV": 1.25, "share_on_the_guest": 0.76}, "atoms_within_3.6_Å_of_the_guest_xyz": "O -1.63 -0.99 0.86; O -1.15 -0.80 -1.58; O 1.69 0.50 -1.27; O 0.55 0.90 1.91; O 1.33 -1.87 -0.68; Si -2.50 -1.06 -0.60; O -1.05 2.62 0.85; Si 2.61 -0.93 -1.14; Si -1.03 -2.20 1.94; Si 0.20 2.56 1.85; Si 1.33 1.46 -2.62; O -0.19 -1.36 3.04; O -0.01 -3.15 1.14; O 0.00 0.81 -3.27; Si -0.78 -0.59 -3.22; Si 0.56 0.01 3.37; Si 0.91 -3.38 -0.17; O -3.49 0.19 -0.73"}, "cell 3": {"from_its_crystal_eV": 8.14, "charge_correction_in_that_eV": 1.83, "film's_bonds_changed": "none", "neighbours_Å": "O 2.07, O 2.10, O 2.11, O 2.13, O 2.60", "guest's_Bader_charge_e": 1.08, "cell's_moment_μB": 1.0, "guest's_Hirshfeld_moment_μB": 0.85, "highest_filled_level": {"over_the_film's_valence_edge_eV": -1.07, "share_on_the_guest": 0.7}, "lowest_empty_level": {"over_the_film's_valence_edge_eV": 0.25, "share_on_the_guest": 0.78}, "atoms_within_3.6_Å_of_the_guest_xyz": "O 1.20 0.88 1.44; O -1.05 -1.15 -1.41; O 1.79 -1.01 -0.50; O -1.66 0.99 0.91; O 0.83 -1.69 1.79; Si 0.88 -0.29 2.63; Si 1.53 -2.35 0.47; O -2.62 0.86 -1.59; O -0.61 -0.01 3.15; O 0.44 -3.17 -0.38; Si -0.59 -2.79 -1.57; Si -3.03 1.33 -0.10; Si 3.08 -0.16 -1.21; Si 2.62 1.75 1.07; Si -2.17 -0.41 -2.50; Si -1.84 0.92 2.63; H -0.06 2.50 -2.42; O 3.31 1.09 -0.21; O 2.43 0.39 -2.56; H -2.61 -2.25 1.03"}}}}, "doubts": ["Some of these results are doubtful; see the notes after them."], "notes_on_the_results": {"doubts": ["At charge +2, the cells' sites rank quite differently in DD-PBE0 than in r²SCAN, so the mean there is probably too high, and its levels unsure."]}, "run_times": ["the guest's starting places, by geometry alone, 3 runs: 20 to 21 s each on 4 vCPUs (Intel Xeon).", "relaxations with a learned potential, and not DFT, 24 runs (126 atoms): 4 to 32 s each on one shared H100.", "relaxations at each charge, in r²SCAN at the searches' cutoff, in our DFT code, 3 runs (126 atoms): 202 to 227 s each on one H100.", "single points in r²SCAN, then r²SCAN+rVV10, then PBEsol, with the search for lower states, in our DFT code, 15 runs (125 to 126 atoms): 50 to 257 s each on 8 vCPUs (AMD EPYC, AMD EPYC 9755, Intel Xeon).", "single points in HSE06, then DD-PBE0, with the search for lower states, in our DFT code, 3 runs (125 atoms): 14 to 23 s each on one H200.", "relaxations at each charge, in r²SCAN at the searches' cutoff, in our DFT code (126 atoms): 758 s on 4 vCPUs (AMD EPYC 9755).", "single points in HSE06, then DD-PBE0, with the search for lower states, in our DFT code, 12 runs (126 atoms): 26 to 42 s each on one H100.", "relaxations of the film with the guest taken out, in r²SCAN at the searches' cutoff, in our DFT code, 3 runs (125 atoms): 297 to 838 s each on 4 vCPUs (AMD EPYC 9755).", "single points in r²SCAN, with the search for lower states, in our DFT code, 3 runs (125 atoms): 45 to 94 s each on 8 vCPUs (AMD EPYC 9755).", "the free atom in r²SCAN, in our DFT code (1 atoms): 272 s on 8 vCPUs (AMD EPYC).", "the free atom in r²SCAN+rVV10, in our DFT code (1 atoms): 353 s on 8 vCPUs (AMD EPYC).", "the free atom in PBEsol, in our DFT code (1 atoms): 389 s on 8 vCPUs (AMD EPYC).", "the free atom in HSE06, in our DFT code (1 atoms): 138 s on 8 vCPUs (AMD EPYC).", "the free atom in DD-PBE0, in our DFT code (1 atoms): 142 s on 8 vCPUs (AMD EPYC).", "the guest's own crystal, relaxed in r²SCAN, in our DFT code (1 atoms): 13 s on 8 vCPUs (AMD EPYC).", "the guest's own crystal, relaxed in r²SCAN+rVV10, in our DFT code (1 atoms): 15 s on 8 vCPUs (AMD EPYC).", "the guest's own crystal, relaxed in PBEsol, in our DFT code (1 atoms): 10 s on 8 vCPUs (AMD EPYC)."]}